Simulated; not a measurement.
{"title": "Selective deposition: a molecule's loss from a full layer of EtI [iodoethane] on bare Cu(111), by H₂ [hydrogen]", "notation": "A star marks what is bound to the surface. Where an atom or a bond is called the face's, it may be the layer's.", "scope": "Only a few sorts of loss were searched, and “the by-product” is whatever leaves the layer. The co-reactant has to react within the layer. Any that splits elsewhere on the metal and diffuses in is left out. No other isomer of what leaves was searched.", "series": [{"series": "Selective deposition: a molecule's loss from a layer of EtI [iodoethane] on each surface, by H₂ [hydrogen]", "what_changes": "the surface"}, {"series": "Selective deposition: a molecule's loss from a layer of each inhibitor on bare Cu(111), by H₂ [hydrogen]", "what_changes": "the inhibitor"}, {"series": "Selective deposition: a molecule's loss from a layer of EtI [iodoethane] on bare Cu(111), by each co-reactant", "what_changes": "the co-reactant"}], "method": {"slab": "The slab was cut from the bulk crystal, with 4 atomic layers. The lowest 2 are held at the bulk's places. Its pattern was then repeated in a wider cell. It carries a layer of C₂H₅ and I from EtI, held by C–Cu bonds (EtI → C₂H₅* + I*), with 4 in the cell, or 2.7 per nm². Learned potentials proposed that packing, and it's full by our own criterion. For each sort of loss up to three molecules were tried, from the half that the potential finds better held (or the nearest pairs, for a disulfide), and the easiest is given. A weaker one may go sooner, and the last ones later. For this record DFT relaxed all but the 54 held atoms of the slab's 140 (Cu₁₀₈C₈H₂₀I₄), in a periodic cell of 13.08 by 13.08 Å at 120° (1.48 nm²) that is 25 Å high.", "dft": "Plane-wave PAW DFT, with a cutoff of 510 eV (around which the plane waves fade out), a 2×2 mesh of k-points shifted from Γ by 0.5 and 0.5 of a step, Gaussian smearing of 0.2 eV and a dipole correction. Each gas is one molecule in a box, at the same cutoff. Structures were converged on r²SCAN+rVV10's own forces, to 0.03 eV/Å unless a doubt says otherwise, by our optimiser, in which a learned potential only chooses the next point. Each energy is then a single point with a search for lower electronic states, magnetic ones included. The values in optB88-vdW, rev-vdW-DF2 and RPBE are such single points on r²SCAN+rVV10's structures, and not those methods' own minima or saddles. RPBE has no dispersion term, so can put a state that dispersion binds, as it does a large adsorbed molecule, far too high.", "search_for_poses": "The bound state is the lowest unreacted one that the searches for reactions met, so only places near the reacting sites were tried.", "search_for_reactions": "The sorts of reaction were chosen by rule, from the molecule's groups and the face's sites. Each was searched with the potential PET-MAD (PET-MAD-S 1.6, learned from r²SCAN without spin), with D3(BJ) added, from many docked starts at a few sites of each kind, by climbing from half-made bonds and by driving them. DFT followed the likeliest paths of the likeliest sorts, going by their tops and by how firmly their products are held. A product is its own path's, and a lower one may lie at another site. A saddle has a negative curvature in DFT, and was followed down on both sides. No barrier was searched for between the gas, the bound state and a path's own start. A lower path, or another reaction altogether, may exist.", "warnings": "The optimiser's points go through the program's interface for dynamics, which can warn of a trajectory's energy whenever the search jumps to an unrelated structure. A real change of electronic state at a given structure shows against its single point, and is then listed as a doubt.", "states": "All of these are r²SCAN+rVV10's, unless a key names another method. An atom's number is its place in the cell, and a bonded neighbour is any atom within about 1.3 times the sum of the covalent radii, which at a saddle can be a mere contact. Energies count from the surface before the step, with any arriving gas far away. An imaginary wavenumber is from DFT's curvature along a direction that the optimiser's model gave, so its size is a lower limit. Where a molecule has no bound empty level, its LUMO is a state of its box. The dipole is the whole cell's, and is positive where its positive end is on top. Lists of vibrations hold the other atoms still, and so can give a smaller imaginary one. Positions are those of the molecule and the atoms that hold it, with the vacuum along +z."}, "known_errors": ["This method's transition states missed our check against measurements: r²SCAN+rVV10 put 18 of 19, mostly of small molecules on silicon and metals, lower against the gas than experiments do, and was off by 0.38 eV on average (76% of their mean size, or 3.7 decades in a rate at 250 °C), and rev-vdW-DF2 by 0.30 eV (59%). A second check judged r²SCAN+rVV10's mean errors by pass marks that we fixed beforehand. Its measurements are mostly of small molecules, and its desorptions mostly of weakly bound ones, near 200 K. The 55 free-energy barriers to desorption from metals were 22% off, mostly too high, which passes, but is no better than guessing one value for all (rev-vdW-DF2 was 30% off, mostly too low, and misses). Without Au and Ag r²SCAN+rVV10's error is 32%, which would miss. The 31 on bare oxides and graphite were 18% off, which passes (rev-vdW-DF2 was 29% off, and misses). The 20 prefactors of desorption were 1.5 decades off, mostly too high, which only just passes, but is no better than guessing one value for all. The 16 free-energy barriers to a first reaction on metals were 26% off, mostly too low, which misses (rev-vdW-DF2 was 26% off, mostly too low, and misses). The 14 free-energy barriers to a layer's decomposition on metals were 51% off, mostly too high, which misses, and is no better than guessing one value for all (rev-vdW-DF2 was 50% off, and misses). The worst was four times too high, in a perfect layer that left its fragments no free site, and 3 more layers gave no value. The 10 chances that a precursor reacts at a collision were 4.2 decades off, too high in 8, which misses, and is no better than guessing one value for all (rev-vdW-DF2 was 4.0 decades off, too high in 8, and misses). About half of those references are our estimates from the dose that saturates a face, whereas the calculation is for its best site. The 12 chances that H₂ or CH₄ reacts at a collision with a metal were 1.6 decades off, too high in 12, which passes (rev-vdW-DF2 was 1.0 decades off, too high in 10, and passes). The 43 full layers' densities were 27% off, which misses. On metals the outcome was right for 42 of 43 molecules that react on heating, and 18 of 27 that leave whole, which misses. Another 5 of its slowest cases hadn't ended. No rate was checked for a precursor of Mo, Ru or Hf, on a native oxide, or for any precursor on a layer.", "Outside the rates, energies are electronic ones, extrapolated to no smearing, with no zero-point, thermal or entropy terms and no spin–orbit coupling. They hold for this slab and coverage, and the slab's size wasn't varied for this case.", "The layer is one small, perfect patch, and its neighbours' rearranging adds noise to every energy. A molecule beside a gap, a step or an earlier loss may go much sooner. One that has made further bonds to the face or to its neighbours, which this layer leaves out, may go much later.", "These are calculated steps on ideal slabs, and no forecast of whether or where a film grows, even where the methods agree. A rule that we built on such steps called 22 of 50 published cases of selective deposition rightly (44%), where always saying “no selectivity” gets 25."], "binding": {"value": {"quantity": "adsorption energy, which is negative where it binds. With its sign turned it's the barrier to desorption, if none lies in the way of adsorption", "eV": {"r²SCAN+rVV10": -0.04, "optB88-vdW": -0.06, "rev-vdW-DF2": -0.05, "RPBE": 0.03}, "agreement": "The slab's 3 methods with dispersion agree on the sign, and span 0.02 eV, about a value near zero."}, "held_by": "no bond or hydrogen bond, going by distances", "shortest_distances_Å": {"its H to the face's H": 2.66}, "states": {"the surface alone": {"bonded_neighbours_Å": {"I116": "Cu107 2.65, Cu106 2.70, Cu108 2.70", "H129": "C125 1.10"}, "bader_charges_e": {"I116": -0.34, "H129": 0.0}, "work_function_eV": 4.16, "dipole_e_Å": 0.64}, "the free molecule": {"bonded_neighbours_Å": {"H141": "H142 0.74", "H142": "H141 0.74"}, "bader_charges_e": {"H141": 0.0, "H142": 0.0}, "homo_lumo_gap_eV": {"r²SCAN+rVV10": 10.91}}, "the bound molecule": {"bonded_neighbours_Å": {"I116": "Cu107 2.65, Cu106 2.70, Cu108 2.71", "H129": "C125 1.10", "H141": "H142 0.74", "H142": "H141 0.74"}, "bader_charges_e": {"I116": -0.34, "H129": 0.0, "H141": -0.01, "H142": 0.0, "sum over the atoms from the gas": 0.0}, "work_function_eV": 4.16, "dipole_e_Å": 0.64}}, "vibrations": {"method": "r²SCAN+rVV10, harmonic, with imaginary wavenumbers written as negative", "moving_atoms": "H2", "zero_point_energy_less_the_reactants_eV": 0.03, "wavenumbers_per_cm": [4397, 177, 138, 129, 85, 15]}, "positions_Å": "Cu106 5.11 8.81 12.13; Cu107 5.08 6.26 12.10; Cu108 7.29 7.52 12.15; I116 5.75 7.45 14.37; C125 2.86 2.84 14.87; H129 3.02 3.15 15.91; H141 5.31 4.02 16.95; H142 5.20 4.74 16.79"}, "reactions": [{"sort": "the group's replacement by the co-reactant", "equation": "C₂H₅* + H₂ → C₂H₆ + H*", "reacting_bonds": {"where_the_path's_search_began": "at a Cu atom bonded to one C and nine Cu, for the first molecule that was tried", "bonds_to_form": ["H142–C126"], "bonds_to_break": ["H141–H142"], "pairs_that_the_search_drew_together": ["H141–Cu87"], "bonds_free_to_break_or_stay": ["C126–Cu85", "C126–Cu87", "C126–Cu88"]}, "outcome": "4 saddles were found on the path.", "values": [{"quantity": "barrier, from the bound molecule to the highest saddle", "eV": {"r²SCAN+rVV10": 0.54, "optB88-vdW": 0.85, "rev-vdW-DF2": 0.73, "RPBE": 0.96}, "agreement": "The slab's 3 methods with dispersion span 0.31 eV, or 57% of r²SCAN+rVV10's value."}, {"quantity": "energy of the highest saddle, from the reactants apart", "eV": {"r²SCAN+rVV10": 0.5, "optB88-vdW": 0.78, "rev-vdW-DF2": 0.68, "RPBE": 0.99}, "agreement": "The slab's 3 methods with dispersion agree on the sign, and span 0.28 eV, or 56% of r²SCAN+rVV10's value. RPBE, without dispersion, has the same sign as r²SCAN+rVV10."}, {"quantity": "largest rise to a saddle on the path itself, between the two states that give it in r²SCAN+rVV10", "definition": "The energy of saddle 4 less that of intermediate 2. It's the path's largest rise from a minimum to a later saddle.", "eV": {"r²SCAN+rVV10": 0.84, "optB88-vdW": 0.61, "rev-vdW-DF2": 0.65, "RPBE": 0.56}, "agreement": "The slab's 3 methods with dispersion span 0.23 eV, or 27% of r²SCAN+rVV10's value."}, {"quantity": "reaction energy with all the products on the surface, from the reactants apart", "eV": {"r²SCAN+rVV10": -1.34, "optB88-vdW": -1.32, "rev-vdW-DF2": -1.29, "RPBE": -1.42}, "agreement": "The slab's 3 methods with dispersion agree on the sign, and span 0.05 eV, or 4% of r²SCAN+rVV10's value. RPBE, without dispersion, has the same sign as r²SCAN+rVV10."}, {"quantity": "reaction energy with the by-product in the gas, from the reactants apart", "eV": {"r²SCAN+rVV10": -0.98, "optB88-vdW": -0.91, "rev-vdW-DF2": -0.98, "RPBE": -1.68}, "agreement": "The slab's 3 methods with dispersion agree on the sign, and span 0.07 eV, or 7% of r²SCAN+rVV10's value. RPBE, without dispersion, has the same sign as r²SCAN+rVV10."}, {"quantity": "desorption energy of the by-product, which includes the surface's relaxation afterwards, with no barrier searched for", "eV": {"r²SCAN+rVV10": 0.36, "optB88-vdW": 0.4, "rev-vdW-DF2": 0.3, "RPBE": -0.25}, "agreement": "The slab's 3 methods with dispersion agree on the sign, and span 0.10 eV, or 28% of r²SCAN+rVV10's value. RPBE, without dispersion, has the opposite sign to r²SCAN+rVV10."}], "notes": ["Where two minima follow each other on the path, the saddle between them wasn't located. They can differ in conformation or in bonding."], "states": [{"state": "the path's start", "is": "a minimum", "energy_eV": 0.18, "lengths_Å": {"H142–C126": 2.88, "H141–H142": 0.78, "H141–Cu87": 3.1, "C126–Cu85": 2.32, "C126–Cu87": 2.24, "C126–Cu88": 2.22}, "other_bonds_since_the_reactants": "Cu84–H141 formed"}, {"state": "saddle 1", "is": "a saddle", "energy_eV": 0.5, "lengths_Å": {"H142–C126": 4.13, "H141–H142": 0.91, "H141–Cu87": 3.12, "C126–Cu85": 2.24, "C126–Cu87": 2.3, "C126–Cu88": 2.24}, "angles_deg": {"H141–H142–C126": 67, "Cu85–C126–H142": 67, "Cu87–C126–H142": 62, "Cu88–C126–H142": 121}, "imaginary_wavenumber_per_cm": 417, "bonded_neighbours_Å": {"Cu85": "C126 2.24, 9 Cu at 2.45 to 2.56", "Cu87": "C126 2.30, 9 Cu at 2.45 to 2.55", "Cu88": "C126 2.24, 9 Cu at 2.46 to 2.56", "C126": "H130 1.11, H131 1.11, C125 1.53, Cu85 2.24, Cu88 2.24, Cu87 2.30", "H141": "H142 0.91, Cu84 1.78", "H142": "H141 0.91, Cu84 1.74"}, "bader_charges_e": {"Cu85": 0.14, "Cu87": 0.13, "Cu88": 0.13, "C126": -0.34, "H141": -0.06, "H142": -0.07}, "work_function_eV": 4.11, "dipole_e_Å": 0.68, "other_bonds_since_the_reactants": "Cu84–H141 and Cu84–H142 formed"}, {"state": "intermediate 1", "is": "a minimum", "energy_eV": -0.14, "lengths_Å": {"H142–C126": 4.56, "H141–H142": 1.94, "H141–Cu87": 2.93, "C126–Cu85": 2.23, "C126–Cu87": 2.26, "C126–Cu88": 2.25}, "bonded_neighbours_Å": {"Cu85": "C126 2.23, 9 Cu at 2.44 to 2.56", "Cu87": "C126 2.26, 9 Cu at 2.44 to 2.56", "Cu88": "C126 2.25, 9 Cu at 2.46 to 2.55", "C126": "H131 1.11, H130 1.11, C125 1.53, Cu85 2.23, Cu88 2.25, Cu87 2.26", "H141": "Cu86 1.58, Cu83 1.83, Cu84 1.84", "H142": "Cu82 1.62, Cu83 1.73, Cu84 1.74"}, "bader_charges_e": {"Cu85": 0.14, "Cu87": 0.15, "Cu88": 0.13, "C126": -0.34, "H141": -0.27, "H142": -0.27}, "work_function_eV": 4.17, "dipole_e_Å": 0.62, "other_bonds_since_the_reactants": "Cu82–H142, Cu83–H141, Cu83–H142, Cu84–H141, Cu84–H142 and Cu86–H141 formed"}, {"state": "saddle 2", "is": "a saddle", "energy_eV": -0.1, "lengths_Å": {"H142–C126": 4.25, "H141–H142": 2.04, "H141–Cu87": 2.97, "C126–Cu85": 2.23, "C126–Cu87": 2.27, "C126–Cu88": 2.26}, "angles_deg": {"H141–H142–C126": 68, "Cu85–C126–H142": 59, "Cu87–C126–H142": 67, "Cu88–C126–H142": 119}, "imaginary_wavenumber_per_cm": 472, "bonded_neighbours_Å": {"Cu85": "C126 2.23, 9 Cu at 2.44 to 2.56", "Cu87": "C126 2.27, 9 Cu at 2.44 to 2.55", "Cu88": "C126 2.26, 9 Cu at 2.46 to 2.55", "C126": "H131 1.11, H130 1.11, C125 1.53, Cu85 2.23, Cu88 2.26, Cu87 2.27", "H141": "Cu86 1.60, Cu83 1.79, Cu84 1.82", "H142": "Cu82 1.61, Cu84 1.62"}, "bader_charges_e": {"Cu85": 0.14, "Cu87": 0.14, "Cu88": 0.13, "C126": -0.34, "H141": -0.28, "H142": -0.26}, "work_function_eV": 4.18, "dipole_e_Å": 0.62, "other_bonds_since_the_reactants": "Cu82–H142, Cu83–H141, Cu84–H141, Cu84–H142 and Cu86–H141 formed"}, {"state": "intermediate 2", "is": "a minimum", "energy_eV": -0.47, "lengths_Å": {"H142–C126": 3.8, "H141–H142": 2.56, "H141–Cu87": 3.08, "C126–Cu85": 2.21, "C126–Cu87": 2.27, "C126–Cu88": 2.27}, "bonded_neighbours_Å": {"Cu85": "C126 2.21, 9 Cu at 2.44 to 2.56", "Cu87": "C126 2.27, 9 Cu at 2.44 to 2.55", "Cu88": "C126 2.27, 9 Cu at 2.46 to 2.55", "C126": "H130 1.11, H131 1.11, C125 1.53, Cu85 2.21, Cu88 2.27, Cu87 2.27", "H141": "Cu86 1.69, Cu83 1.73, Cu84 1.74", "H142": "Cu84 1.64, Cu104 1.67, Cu82 1.78"}, "bader_charges_e": {"Cu85": 0.15, "Cu87": 0.14, "Cu88": 0.13, "C126": -0.35, "H141": -0.3, "H142": -0.29}, "work_function_eV": 4.18, "dipole_e_Å": 0.62, "other_bonds_since_the_reactants": "Cu82–H142, Cu83–H141, Cu84–H141, Cu84–H142, Cu86–H141 and Cu104–H142 formed"}, {"state": "saddle 3", "is": "a saddle", "energy_eV": -0.32, "lengths_Å": {"H142–C126": 3.9, "H141–H142": 2.61, "H141–Cu87": 2.35, "C126–Cu85": 2.15, "C126–Cu87": 2.57, "C126–Cu88": 2.22}, "angles_deg": {"H141–H142–C126": 62, "Cu85–C126–H142": 49, "Cu87–C126–H142": 69, "Cu88–C126–H142": 113}, "imaginary_wavenumber_per_cm": 388, "bonded_neighbours_Å": {"Cu85": "C126 2.15, 9 Cu at 2.43 to 2.58", "Cu87": "9 Cu at 2.46 to 2.54", "Cu88": "C126 2.22, 9 Cu at 2.43 to 2.57", "C126": "H131 1.10, H130 1.11, C125 1.53, Cu85 2.15, Cu88 2.22", "H141": "Cu86 1.62, Cu84 1.66", "H142": "Cu84 1.64, Cu104 1.69, Cu82 1.75"}, "bader_charges_e": {"Cu85": 0.15, "Cu87": 0.15, "Cu88": 0.14, "C126": -0.34, "H141": -0.28, "H142": -0.29}, "work_function_eV": 4.2, "dipole_e_Å": 0.61, "other_bonds_since_the_reactants": "Cu82–H142, Cu84–H141, Cu84–H142, Cu86–H141 and Cu104–H142 formed"}, {"state": "intermediate 3", "is": "a minimum", "energy_eV": -0.4, "lengths_Å": {"H142–C126": 3.93, "H141–H142": 2.78, "H141–Cu87": 1.76, "C126–Cu85": 2.16, "C126–Cu87": 2.61, "C126–Cu88": 2.21}, "other_bonds_since_the_reactants": "Cu82–H142, Cu84–H141, Cu84–H142, Cu86–H141 and Cu104–H142 formed"}, {"state": "intermediate 4", "is": "a minimum", "energy_eV": -0.4, "lengths_Å": {"H142–C126": 2.88, "H141–H142": 2.53, "H141–Cu87": 1.77, "C126–Cu85": 2.16, "C126–Cu87": 2.83, "C126–Cu88": 2.19}, "other_bonds_since_the_reactants": "Cu84–H141, Cu84–H142, Cu85–H142, Cu86–H141 and Cu104–H142 formed"}, {"state": "saddle 4", "is": "a saddle", "energy_eV": 0.37, "lengths_Å": {"H142–C126": 1.78, "H141–H142": 2.42, "H141–Cu87": 1.77, "C126–Cu85": 2.18, "C126–Cu87": 3.24, "C126–Cu88": 3.21}, "angles_deg": {"H141–H142–C126": 97, "Cu85–C126–H142": 46, "Cu87–C126–H142": 62, "Cu88–C126–H142": 91}, "imaginary_wavenumber_per_cm": 997, "bonded_neighbours_Å": {"Cu85": "H142 1.57, C126 2.18, 9 Cu at 2.46 to 2.63", "Cu87": "H141 1.77, 9 Cu at 2.46 to 2.56", "Cu88": "9 Cu at 2.44 to 2.56", "C126": "H131 1.09, H130 1.09, C125 1.51, Cu85 2.18", "H141": "Cu86 1.65, Cu84 1.73, Cu87 1.77", "H142": "Cu85 1.57, Cu84 1.85"}, "bader_charges_e": {"Cu85": 0.16, "Cu87": 0.1, "Cu88": 0.01, "C126": -0.17, "H141": -0.3, "H142": -0.12}, "work_function_eV": 4.17, "dipole_e_Å": 0.63, "other_bonds_since_the_reactants": "Cu84–H141, Cu84–H142 and Cu86–H141 formed"}, {"state": "the path's end", "is": "a minimum", "energy_eV": -1.34, "lengths_Å": {"H142–C126": 1.1, "H141–H142": 3.19, "H141–Cu87": 1.75, "C126–Cu85": 3.6, "C126–Cu87": 3.81, "C126–Cu88": 3.66}, "bonded_neighbours_Å": {"Cu85": "9 Cu at 2.47 to 2.54", "Cu87": "H141 1.75, 9 Cu at 2.49 to 2.54", "Cu88": "9 Cu at 2.45 to 2.54", "C126": "H131 1.09, H130 1.09, H142 1.10, C125 1.52", "H141": "Cu86 1.71, Cu84 1.72, Cu87 1.75", "H142": "C126 1.10"}, "bader_charges_e": {"Cu85": 0.01, "Cu87": 0.09, "Cu88": 0.0, "C126": 0.04, "H141": -0.3, "H142": -0.03}, "work_function_eV": 4.24, "dipole_e_Å": 0.58, "other_bonds_since_the_reactants": "Cu84–H141 and Cu86–H141 formed"}, {"state": "the surface after the step", "is": "a minimum", "lengths_Å": {"H141–Cu87": 1.74}, "bonded_neighbours_Å": {"Cu85": "9 Cu at 2.47 to 2.54", "Cu87": "H141 1.74, 9 Cu at 2.49 to 2.54", "Cu88": "9 Cu at 2.46 to 2.54", "H141": "Cu86 1.71, Cu84 1.73, Cu87 1.74"}, "bader_charges_e": {"Cu85": 0.0, "Cu87": 0.08, "Cu88": -0.01, "H141": -0.31}, "work_function_eV": 4.28, "dipole_e_Å": 0.55, "other_bonds_since_the_reactants": "Cu84–H141 and Cu86–H141 formed"}, {"state": "the leaving gas", "is": "a molecule of C₂H₆", "lengths_Å": {"H142–C126": 1.09}, "bonded_neighbours_Å": {"C126": "H142 1.09, H131 1.09, H130 1.09, C125 1.52", "H142": "C126 1.09"}, "bader_charges_e": {"C126": 0.06, "H142": -0.02}, "homo_lumo_gap_eV": {"r²SCAN+rVV10": 8.37}}], "vibrations_at_its_top": {"method": "r²SCAN+rVV10, harmonic, with imaginary wavenumbers written as negative", "moving_atoms": "C2H7", "zero_point_energy_less_the_reactants_eV": 0.0, "wavenumbers_per_cm": [3081, 3048, 2984, 2915, 2886, 2138, 1475, 1464, 1380, 1370, 1257, 1196, 1068, 977, 957, 931, 578, 527, 354, 337, 282, 215, 179, 150, 96, 78, -415]}, "positions_Å": {"saddle 1": "Cu84 0.69 3.76 12.11; Cu85 2.89 4.98 12.16; Cu87 2.91 2.53 12.20; Cu88 5.05 3.74 12.16; C125 3.02 2.85 14.89; C126 3.67 3.84 13.92; H127 3.43 1.84 14.79; H128 1.93 2.78 14.74; H129 3.19 3.16 15.92; H130 4.74 3.91 14.19; H131 3.29 4.85 14.17; H141 0.01 2.69 13.36; H142 -0.42 3.49 13.43", "the surface after the step": "Cu84 0.72 3.76 12.16; Cu85 2.90 5.00 12.09; Cu86 0.69 1.29 12.13; Cu87 2.87 2.51 12.16; Cu88 5.05 3.75 12.10; H141 1.42 2.49 13.11"}}], "rates": {"about": "Rates are by transition-state theory, from each named method's energies on r²SCAN+rVV10's structures, with a value for each temperature. The spread is the range of the methods' logarithms. rev-vdW-DF2 and optB88-vdW are close kin, so their agreement shows little. Gases are ideal, with their translation, rigid rotation, symmetry number and spin. Calculated vibrations are r²SCAN+rVV10's harmonic ones, of the whole molecule and of the surface's light atoms that it engages. A small imaginary one counts as real, and any under 50 cm⁻¹ is raised to that. Every site is taken to cover 0.2 nm², to match the calculated one, to ignore its neighbours and to trap each molecule that strikes it while it's empty. Desorption follows from that by detailed balance. “At once” marks a constant over kT/h, about 10¹³ s⁻¹, where this theory fails and no spread is given. A reaction's rate is how fast an unreacted site is converted for good, if that were its only reaction. A layer's group that leaves as a molecule counts as lost only once it's in the gas. The rate includes the wait for a molecule, so it can't exceed the collisions, and methods that all reach that limit may still differ on the barrier. Tunnelling, other conformers and a weakly bound molecule's free gliding are left out, so the spread isn't the whole error. These are single steps on an ideal face, and not rates of growth.", "celsius": [150, 250, 350, 450], "gas_pressure_Pa": 10, "log10_collisions_with_a_site_per_second": [5.3, 5.2, 5.2, 5.1], "the_whole_molecule": {"vibrations": "calculated", "entropy_of_adsorption_J_per_mol_K_at_250_C_and_1_bar": -54, "desorption": {"log10_prefactor_per_second_at_250_C": 11.8, "log10_rate_constant_per_second": {"r²SCAN+rVV10": [12.3, 12.3, 12.2, 12.1], "rev-vdW-DF2": [12.3, 12.2, 12.1, 12.1], "optB88-vdW": [12.1, 12.0, 12.0, 11.9], "spread": [0.2, 0.3, 0.2, 0.2]}}, "log10_share_of_sites_taken_if_it_did_not_react": {"r²SCAN+rVV10": [-7.1, -7.1, -7.0, -7.0], "rev-vdW-DF2": [-7.0, -7.0, -7.0, -6.9], "optB88-vdW": [-6.8, -6.8, -6.8, -6.8], "spread": [0.3, 0.3, 0.2, 0.2]}}, "reactions": [{"equation": "C₂H₅* + H₂ → C₂H₆ + H*", "vibrations": "calculated", "over_its_transition_state_from_the_bound_molecule": {"log10_prefactor_per_second_at_250_C": 10.0, "arrhenius_activation_energy_eV_at_250_C": {"r²SCAN+rVV10": 0.44, "rev-vdW-DF2": 0.63, "optB88-vdW": 0.75}, "log10_rate_constant_per_second": {"r²SCAN+rVV10": [4.7, 5.7, 6.4, 6.9], "rev-vdW-DF2": [2.5, 3.9, 4.9, 5.6], "optB88-vdW": [1.0, 2.7, 3.9, 4.7], "spread": [3.7, 3.0, 2.5, 2.2]}}, "log10_reverse_rate_constant_per_second": {"r²SCAN+rVV10": [-8.0, -4.3, -1.7, 0.2], "rev-vdW-DF2": [-9.5, -5.5, -2.7, -0.7], "optB88-vdW": [-11.1, -6.8, -3.8, -1.6], "spread": [3.1, 2.5, 2.1, 1.8]}, "desorption_of_its_by_product": {"log10_prefactor_per_second_at_250_C": 13.6, "arrhenius_activation_energy_eV_at_250_C": {"r²SCAN+rVV10": 0.26, "rev-vdW-DF2": 0.21, "optB88-vdW": 0.31}, "log10_rate_constant_per_second": {"r²SCAN+rVV10": [10.5, 11.1, 11.5, 11.7], "rev-vdW-DF2": [11.1, 11.6, 11.9, 12.1], "optB88-vdW": [9.9, 10.7, 11.1, 11.4], "spread": [1.2, 0.9, 0.8, 0.7]}}, "log10_chance_that_a_colliding_molecule_reacts_before_it_leaves": {"r²SCAN+rVV10": [-7.7, -6.6, -5.8, -5.2], "rev-vdW-DF2": [-9.8, -8.3, -7.3, -6.5], "optB88-vdW": [-11.1, -9.3, -8.1, -7.2], "spread": [3.4, 2.7, 2.3, 2.0]}, "log10_rate_per_site_per_second": {"r²SCAN+rVV10": [-2.4, -1.4, -0.6, -0.1], "rev-vdW-DF2": [-4.6, -3.1, -2.1, -1.3], "optB88-vdW": [-5.8, -4.1, -2.9, -2.1], "spread": [3.4, 2.7, 2.3, 2.0]}}]}, "run_times": ["r²SCAN+rVV10 relaxation, with the learned potential PET-MAD choosing the steps, 5 runs (134 to 142 atoms): 147 to 657 s each on 16 vCPUs (AMD EPYC, Intel Xeon).", "r²SCAN+rVV10 single point, with a search for lower electronic states, 15 runs (134 to 142 atoms): 647 to 2,970 s each on 16 vCPUs (AMD EPYC, Intel Xeon).", "r²SCAN+rVV10 relaxation of a molecule in the DFT code, with the learned potential PET-MAD choosing the steps, 2 runs (2 to 8 atoms): 15 to 46 s each on 8 vCPUs (AMD EPYC, Intel Xeon).", "r²SCAN+rVV10 single point of a molecule in the DFT code, with a search for lower electronic states, 2 runs (2 to 8 atoms): 15 to 109 s each on 8 vCPUs (AMD EPYC, Intel Xeon).", "search for the step's paths with the learned potential PET-MAD and D3(BJ) (142 atoms): 3,624 s on 32 vCPUs (Intel Xeon).", "r²SCAN+rVV10 search for saddles and their ends in the DFT code, with the learned potential PET-MAD choosing the steps (142 atoms): 11,174 s on 16 vCPUs (AMD EPYC).", "anneals by molecular dynamics, and relaxations with a learned potential, and not DFT (134 atoms): 43 s on one shared H100.", "rev-vdW-DF2 single point of a molecule in the DFT code, with a search for lower electronic states, 2 runs (2 to 8 atoms): 9 to 33 s each on 8 vCPUs (AMD EPYC, Intel Xeon).", "optB88-vdW single point of a molecule in the DFT code, with a search for lower electronic states, 2 runs (2 to 8 atoms): 10 to 31 s each on 8 vCPUs (AMD EPYC, Intel Xeon).", "RPBE single point of a molecule in the DFT code, with a search for lower electronic states, 2 runs (2 to 8 atoms): 5 to 18 s each on 8 vCPUs (AMD EPYC, Intel Xeon).", "rev-vdW-DF2 single point, with a search for lower electronic states (140 atoms): 618 s on 16 vCPUs (AMD EPYC).", "optB88-vdW single point, with a search for lower electronic states (140 atoms): 762 s on 16 vCPUs (AMD EPYC).", "RPBE single point, with a search for lower electronic states (140 atoms): 591 s on 16 vCPUs (AMD EPYC).", "rev-vdW-DF2 single points on 9 structures in the DFT code, with a search for lower electronic states (142 atoms): 4,389 s on 16 vCPUs (AMD EPYC).", "optB88-vdW single points on 9 structures in the DFT code, with a search for lower electronic states (142 atoms): 4,464 s on 16 vCPUs (AMD EPYC).", "RPBE single points on 9 structures in the DFT code, with a search for lower electronic states (142 atoms): 4,079 s on 16 vCPUs (AMD EPYC).", "r²SCAN+rVV10 force constants by finite differences in the DFT code, 5 runs (134 to 142 atoms): 590 to 2,882 s each on 16 vCPUs (AMD EPYC, Intel Xeon).", "r²SCAN+rVV10 force constants by finite differences in the DFT code, 2 runs (2 to 8 atoms): 29 to 389 s each on 8 vCPUs (AMD EPYC, Intel Xeon)."]}